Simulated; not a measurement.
{"formula": "Mo2Se3S", "space_group": "P-6m2", "property": "quasiparticle band gap", "method": {"name": "G₀W₀ from r²SCAN, without phonons or spin–orbit coupling, but for the values that name the coupling", "program": "dft", "known_error": "In our tests on nine chalcogenides, nitrides and silicides of early transition metals, G₀W₀ from r²SCAN missed the measured gap by 0.15 eV on average, and was usually too wide."}, "notes": ["For the gap with spin–orbit coupling, each band edge is moved as the coupling moves it in r²SCAN.", "The DFT code gives the quasiparticle levels, and our own scripts extrapolate them in plane waves and k-points and interpolate them onto a denser mesh of k-points."], "values": {"band_gap_eV": 0.78, "gap_type": "indirect", "valence_top_at": "Γ", "conduction_bottom_at": "H", "least_direct_gap_eV": 0.93, "least_direct_gap_at": "K", "numerical_error_eV": 0.06, "quasiparticle_weight_at_valence_top": 0.74, "quasiparticle_weight_at_conduction_bottom": 0.73, "gap_between_the_same_states_in_r²SCAN_eV": 0.43, "gap_between_the_same_states_with_bare_exchange_eV": 4.9, "band_gap_with_spin_orbit_eV": 0.77, "least_direct_gap_with_spin_orbit_eV": 0.87}, "structure": {"cell": {"a": 3.27, "c": 25.868}, "sites": [["Mo", "1a", 0, 0, 0], ["Mo", "1b", 0, 0, 0.5], ["Mo", "2h", "1/3", "2/3", 0.2456], ["Se", "2g", 0, 0, 0.1811], ["Se", "2g", 0, 0, 0.3102], ["Se", "2h", "1/3", "2/3", 0.4355], ["S", "2h", "1/3", "2/3", 0.059]], "relaxed_in": "r²SCAN+rVV10", "starting_structure": "a calculated one from the Alexandria database"}, "ground_state": {"method": "r²SCAN+rVV10", "program": "dft", "energy_above_hull_meV_per_atom": 9, "band_gap_eV": 0.44, "magnetic_order": "none"}, "notes_on_the_results": {"notes": ["G₀W₀ starts from r²SCAN without rVV10, whose gap on this structure is 0.43 eV.", "On 64 k-points, with the screening and the empty bands cut off at 100 eV, G₀W₀'s gap is an unconverged 0.80 eV. Extrapolating the mesh, from 36 and 64 points, changes that by 0.00 eV. Extrapolating the basis, by runs with harder PAW files and cutoffs of up to 260 eV on a coarser mesh, and by a remainder that is fitted to higher cutoffs in small cells, changes it by −0.02 eV. An edge lies between the mesh's points, where the correction is interpolated. The numerical error is about ±0.06 eV, mostly from the basis.", "Spin–orbit coupling changes r²SCAN's gap by under 0.02 eV.", "The remaining notes are on the crystal's structure and ground state.", "The crystal's relaxation began in space group P3m1 with 12 atoms in the primitive cell, and ended within 0.03 Å of the higher symmetry of space group P-6m2."]}, "run_times": {"this_property": ["G₀W₀@r²SCAN quasiparticle energies with their ground state, 3 runs (12 atoms): from 24 s (36 k-points, 626 bands, 100 eV screening cutoff) to 2.1 min (9 k-points, 2,363 bands, 260 eV screening cutoff) on 16 vCPUs (AMD EPYC), summing to 3.9 min.", "G₀W₀@r²SCAN quasiparticle energies with their ground state, 3 runs (12 atoms, 9 k-points): from 24 s (626 bands, 100 eV screening cutoff) to 1.7 min (1,235 bands, 165 eV screening cutoff) on 4 vCPUs, summing to 3.1 min.", "r²SCAN+rVV10 single point with band energies, 2 runs (12 atoms, 200 k-points): 22 s (bands at 4 k-points) and 22 s (bands at 1 k-point) on 4 vCPUs (AMD EPYC).", "r²SCAN single point, 2 runs (12 atoms): 7 s (49 k-points) and 17 s (288 k-points) on 4 vCPUs (AMD EPYC).", "r²SCAN single point with band energies (12 atoms, 200 k-points, bands at 79 k-points): 16 s on 16 vCPUs (AMD EPYC).", "r²SCAN single point with band energies, 2 runs (12 atoms, 200 k-points): 16 s (bands at 1 k-point) and 21 s (bands at 27 k-points) on 4 vCPUs (AMD EPYC).", "r²SCAN+SOC single point with band energies (12 atoms, 128 k-points, with a search for the band edges over many further k-points): 40 s on 16 vCPUs (AMD EPYC).", "Together these used 97 vCPU-minutes."]}}